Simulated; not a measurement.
{"material": "amorphous SiO₂/largely crystalline HfO₂ with an oxide layer of 50% Ba and 50% La", "family": "dipole layers between amorphous silica and largely crystalline hafnia", "design": {"dopant": "Ba", "codopant": "La", "share": 50}, "added_cations_1e14_per_cm2": {"Ba": 3.63, "La": 3.63}, "method": "Learned potentials made this structure. NEP89 quenched the two films, and PET-MAD relaxed them, and then, with every mass set to 25 u, melted the middle of the stack at 5000 K, held it at 3200 K for 4.5 ps, cooled it to 1400 K in 9 ps and then to 100 K, and relaxed it. r²SCAN at 500 eV (PAW, Γ point, dipole correction) then relaxed it for up to 12 steps, towards 0.12 eV/Å. Atoms tagged 0 stayed where the potentials put them, and those tagged 2 moved as one body. The undoped stacks' and crystalline oxides' values were calculated beforehand in the DFT code, with the same PAW files. A threshold shift is the vacuum step of a blank, which is the same stack with a layer of HfO₂, less this stack's.", "check_against_measurements": "This method missed its check: for six elements, differences between mean shifts were 0.32 V off, where 0.25 was allowed and predicting no change gives 0.44. That supports a large change's direction, and not its size. The other quantities are unchecked. No measured shift was compared for Ba.", "limits": "There is no silicon channel, gate metal or fixed charge, and the layer was put at the interface by hand. The potentials have no explicit long-range electrostatics. PET-MAD's energies favour large dipoles more than r²SCAN's do, so it probably exaggerates differences between layers. The slab's free faces can set its gap. The melt's height is fixed by an assumed volume for each oxide, which the added thickness mostly repeats.", "note": "This is one small glass. Its step scatters from glass to glass by 0.6 to 1.2 V, depending on the layer, so only the mean of many is a prediction. A state's shares are as the DFT code divides it among the atoms, and another division would give other shares.", "zero_of_the_shifts": "The blank only adds HfO₂ to HfO₂, which should shift nothing, yet its vacuum step lies 0.26 ± 0.05 V from that of the stack with no layer, for an unknown cause. So the zero of these shifts is unsure by about that much, and those from the blank were mostly more negative than the measured ones.", "threshold_shift_of_all_cells_V": {"mean": -1.017, "standard_error": 0.071, "cells": 128, "mean_from_the_stack_with_no_layer": -0.752}, "r2SCAN": {"vacuum_step_hafnia_less_silica_eV": -1.245, "slab_gap_eV": 3.634, "highest_filled_state_shares": {"Si": 0.04, "O": 0.95, "Hf": 0.0, "La": 0.0, "Ba": 0.01}, "lowest_empty_state_shares": {"Si": 0.0, "O": 0.39, "Hf": 0.61, "La": 0.0, "Ba": 0.0}, "threshold_shift_V": -0.147, "largest_force_left_eV_per_angstrom": 0.086, "dopants": {"Ba": {"effective_coordination_number": 4.75, "oxygen_bond_angstrom": 2.637, "share_of_its_oxygens_on_Si": 0.68, "share_of_its_oxygens_on_Hf": 0.26}, "La": {"effective_coordination_number": 5.67, "oxygen_bond_angstrom": 2.438, "share_of_its_oxygens_on_Si": 0.32, "share_of_its_oxygens_on_Hf": 0.63}}, "Si_O_Si_bridges": 43, "oxygens_on_one_Si": 10, "O_O_bonds": 0}, "structure_from_the_learned_potentials": {"cell_angstrom": [10.5, 10.5, 29.0], "elements": "Si O O O O O O O O O Si Si O Si O O O O O Si O O Si Si Si O O Si O O O O O Si Si Si Si O O O Si O Si O O Si O Si O O O O O O O Si Si O O Si O Si Si O O Si O O O O O Si Hf Hf O Hf Hf O O O Hf O Hf O O O O O O O O O O O Hf Hf O O O O O O O O O O O Hf O O O Hf O Hf Hf O Hf O O Hf O Hf Hf O O Hf O O Hf O O Hf Hf O Hf O O O Hf O Hf O O Hf O O O O O O La La Ba O O O La O Ba Ba La Ba", "tags": "010010000000111110100001100110100011110101010110101010110010011000011110111212122212222222211122112221121221121212111212122211122111212111121221111111111111111111", "positions_angstrom": [[1.001, 0.464, 6.004], [0.464, 0.769, 10.171], [0.733, 9.462, 5.377], [10.414, 1.648, 5.663], [0.956, 7.27, 14.523], [9.079, 9.995, 8.341], [3.467, 5.588, 7.216], [7.79, 6.24, 5.016], [2.524, 7.428, 5.391], [0.857, 7.606, 7.329], [3.625, 1.691, 6.468], [9.263, 5.832, 5.599], [2.647, 3.241, 14.321], [10.339, 6.751, 13.42], [6.358, 3.097, 12.593], [5.15, 5.285, 13.428], [7.138, 5.586, 11.667], [1.061, 4.887, 7.566], [1.51, 1.619, 12.543], [0.24, 6.236, 7.959], [2.949, 3.075, 6.954], [9.174, 3.035, 7.696], [0.988, 7.881, 5.726], [7.339, 6.14, 10.119], [4.015, 3.435, 10.334], [4.939, 6.402, 5.068], [7.831, 2.153, 5.638], [2.87, 2.368, 13.001], [0.339, 6.286, 9.569], [4.55, 7.909, 7.148], [4.723, 2.126, 9.714], [6.599, 3.22, 7.696], [0.977, 0.293, 7.61], [2.572, 4.368, 7.829], [5.876, 4.623, 12.185], [0.088, 10.274, 8.929], [10.127, 7.507, 10.411], [7.313, 9.356, 10.269], [10.41, 6.859, 5.006], [1.955, 9.662, 11.801], [3.802, 6.824, 6.183], [8.023, 2.541, 9.993], [9.294, 2.764, 6.072], [7.868, 4.964, 9.181], [5.089, 1.95, 5.8], [6.019, 9.692, 11.201], [2.93, 4.136, 9.359], [7.906, 3.385, 8.673], [5.107, 4.552, 10.731], [3.947, 0.714, 7.701], [5.497, 8.522, 12.141], [9.305, 6.053, 7.223], [3.191, 3.254, 11.688], [6.349, 5.993, 7.178], [0.12, 7.436, 11.931], [5.894, 1.6, 13.135], [7.565, 9.588, 8.672], [6.233, 4.165, 5.241], [0.277, 8.804, 9.682], [6.339, 5.727, 5.571], [6.504, 0.295, 8.446], [5.004, 0.703, 8.95], [0.856, 0.292, 11.771], [2.498, 0.951, 5.556], [7.126, 8.416, 7.653], [6.422, 2.822, 6.109], [9.533, 4.225, 5.346], [8.557, 7.218, 10.238], [6.001, 6.939, 9.482], [6.549, 1.373, 14.581], [4.769, 10.062, 10.126], [5.906, 7.376, 7.883], [1.758, 2.828, 19.808], [8.777, 2.641, 19.939], [5.262, 4.019, 18.313], [8.745, 6.944, 23.565], [5.051, 8.155, 19.817], [1.741, 8.199, 21.981], [4.979, 1.431, 18.053], [1.744, 0.224, 22.175], [3.494, 9.611, 22.464], [5.243, 8.199, 21.983], [8.935, 3.532, 16.317], [10.497, 5.795, 23.988], [3.493, 2.988, 23.936], [8.744, 5.472, 22.179], [10.494, 8.234, 23.937], [5.242, 2.948, 21.979], [6.99, 2.987, 23.935], [6.993, 8.237, 23.94], [3.495, 0.548, 23.989], [3.433, 9.419, 20.336], [3.565, 4.086, 20.284], [0.024, 9.364, 20.422], [3.494, 4.359, 22.464], [10.494, 9.609, 22.467], [3.592, 5.453, 16.589], [7.228, 4.569, 16.492], [10.494, 2.986, 23.934], [6.993, 0.547, 23.994], [1.744, 2.949, 21.979], [4.882, 9.302, 18.204], [0.035, 4.078, 20.364], [3.494, 5.797, 23.992], [1.771, 4.416, 18.49], [8.743, 8.199, 21.983], [5.246, 0.223, 22.175], [0.166, 0.44, 17.873], [3.283, 6.956, 19.706], [5.243, 5.473, 22.176], [7.72, 9.254, 15.905], [6.993, 9.61, 22.469], [7.092, 1.585, 19.716], [1.745, 6.944, 23.563], [7.048, 5.165, 18.452], [8.524, 6.661, 18.513], [5.268, 2.631, 19.8], [8.743, 0.223, 22.18], [3.475, 1.589, 20.164], [5.244, 1.694, 23.563], [5.614, 6.536, 18.765], [8.744, 1.695, 23.564], [5.243, 6.944, 23.565], [6.992, 5.798, 23.989], [0.065, 10.2, 16.033], [3.412, 0.247, 18.675], [1.923, 1.629, 18.054], [10.494, 0.547, 23.99], [1.745, 1.696, 23.562], [0.972, 7.07, 17.975], [10.473, 6.824, 20.242], [1.573, 8.113, 19.748], [6.992, 4.36, 22.464], [6.986, 4.161, 20.288], [10.495, 4.36, 22.464], [6.98, 8.967, 20.136], [8.85, 4.027, 18.48], [9.176, 9.482, 18.311], [8.923, 8.207, 19.881], [1.746, 5.474, 22.173], [10.471, 5.455, 18.72], [3.49, 8.238, 23.934], [8.743, 2.948, 21.981], [3.67, 5.352, 18.545], [8.947, 7.261, 14.079], [9.92, 0.196, 12.504], [8.999, 1.68, 17.249], [1.716, 9.597, 18.332], [4.258, 1.514, 13.259], [10.451, 1.597, 19.695], [8.883, 0.434, 14.519], [6.967, 10.438, 17.748], [3.17, 7.788, 11.194], [0.11, 5.173, 13.292], [10.259, 5.01, 16.572], [9.211, 2.739, 14.577], [1.715, 5.156, 15.25], [6.446, 0.5, 12.085], [4.955, 3.304, 15.739], [9.489, 3.139, 11.904], [9.84, 7.992, 16.286], [6.44, 7.406, 14.259]]}, "structure_after_r2SCAN": {"cell_angstrom": [10.5, 10.5, 29.0], "elements": "Si O O O O O O O O O Si Si O Si O O O O O Si O O Si Si Si O O Si O O O O O Si Si Si Si O O O Si O Si O O Si O Si O O O O O O O Si Si O O Si O Si Si O O Si O O O O O Si Hf Hf O Hf Hf O O O Hf O Hf O O O O O O O O O O O Hf Hf O O O O O O O O O O O Hf O O O Hf O Hf Hf O Hf O O Hf O Hf Hf O O Hf O O Hf O O Hf Hf O Hf O O O Hf O Hf O O Hf O O O O O O La La Ba O O O La O Ba Ba La Ba", "tags": "010010000000111110100001100110100011110101010110101010110010011000011110111212122212222222211122112221121221121212111212122211122111212111121221111111111111111111", "positions_angstrom": [[1.001, 0.464, 6.004], [0.492, 0.75, 10.152], [0.733, 9.462, 5.377], [10.414, 1.648, 5.663], [1.181, 7.261, 14.274], [9.079, 9.995, 8.341], [3.467, 5.588, 7.216], [7.79, 6.24, 5.016], [2.524, 7.428, 5.391], [0.857, 7.606, 7.329], [3.625, 1.691, 6.468], [9.263, 5.832, 5.599], [2.639, 3.076, 14.261], [10.565, 6.646, 13.235], [6.053, 3.059, 12.659], [4.942, 5.354, 13.327], [6.992, 5.501, 11.644], [1.061, 4.887, 7.566], [1.366, 1.377, 12.667], [0.24, 6.236, 7.959], [2.949, 3.075, 6.954], [9.174, 3.035, 7.696], [0.988, 7.881, 5.726], [7.313, 6.113, 10.141], [3.888, 3.311, 10.326], [4.939, 6.402, 5.068], [7.831, 2.153, 5.638], [2.782, 2.12, 12.992], [0.278, 6.249, 9.559], [4.55, 7.909, 7.148], [4.726, 2.102, 9.689], [6.599, 3.22, 7.696], [0.977, 0.293, 7.61], [2.572, 4.368, 7.829], [5.702, 4.587, 12.161], [0.089, 10.263, 8.91], [10.118, 7.509, 10.379], [7.329, 9.328, 10.258], [10.41, 6.859, 5.006], [2.136, 9.628, 11.603], [3.802, 6.824, 6.183], [8.059, 2.552, 9.998], [9.294, 2.764, 6.072], [7.875, 4.963, 9.186], [5.089, 1.95, 5.8], [6.022, 9.655, 11.176], [2.811, 4.053, 9.366], [7.906, 3.385, 8.673], [4.88, 4.502, 10.757], [3.947, 0.714, 7.701], [5.56, 8.472, 12.128], [9.305, 6.053, 7.223], [3.006, 2.923, 11.596], [6.349, 5.993, 7.178], [0.263, 7.451, 11.826], [5.794, 1.488, 13.124], [7.565, 9.588, 8.672], [6.233, 4.165, 5.241], [0.248, 8.784, 9.621], [6.339, 5.727, 5.571], [6.504, 0.295, 8.446], [4.998, 0.67, 8.95], [0.899, 0.086, 11.692], [2.498, 0.951, 5.556], [7.126, 8.416, 7.653], [6.422, 2.822, 6.109], [9.533, 4.225, 5.346], [8.544, 7.16, 10.373], [5.999, 6.918, 9.48], [6.492, 1.296, 14.566], [4.785, 10.023, 10.112], [5.906, 7.376, 7.883], [1.855, 2.898, 19.351], [8.854, 2.732, 19.506], [5.395, 4.111, 17.948], [8.85, 6.995, 23.123], [5.179, 8.279, 19.38], [1.846, 8.249, 21.538], [5.053, 1.539, 17.61], [1.849, 0.274, 21.733], [3.599, 9.661, 22.022], [5.348, 8.249, 21.54], [8.982, 3.661, 15.821], [10.602, 5.845, 23.546], [3.599, 3.038, 23.494], [8.849, 5.522, 21.737], [10.599, 8.285, 23.495], [5.347, 2.998, 21.537], [7.095, 3.037, 23.493], [7.098, 8.287, 23.498], [3.6, 0.598, 23.547], [3.541, 9.52, 19.885], [3.661, 4.146, 19.868], [0.129, 9.448, 19.976], [3.599, 4.41, 22.022], [10.599, 9.66, 22.025], [3.829, 5.62, 16.28], [7.298, 4.743, 16.061], [10.6, 3.036, 23.491], [7.098, 0.598, 23.552], [1.849, 3.0, 21.537], [4.999, 9.397, 17.744], [0.139, 4.158, 19.915], [3.6, 5.847, 23.549], [1.905, 4.501, 18.038], [8.848, 8.249, 21.54], [5.351, 0.273, 21.733], [0.253, 0.541, 17.412], [3.407, 7.071, 19.331], [5.348, 5.524, 21.734], [7.881, 9.273, 15.438], [7.098, 9.66, 22.027], [7.193, 1.667, 19.226], [1.85, 6.994, 23.12], [7.165, 5.256, 18.043], [8.639, 6.755, 18.07], [5.368, 2.68, 19.375], [8.848, 0.273, 21.738], [3.562, 1.656, 19.719], [5.35, 1.745, 23.121], [5.747, 6.625, 18.421], [8.849, 1.745, 23.122], [5.348, 6.995, 23.123], [7.097, 5.848, 23.547], [0.188, 10.297, 15.584], [3.503, 0.321, 18.219], [2.02, 1.719, 17.61], [10.6, 0.597, 23.548], [1.85, 1.746, 23.12], [1.129, 7.112, 17.557], [10.568, 6.914, 19.792], [1.677, 8.192, 19.304], [7.097, 4.41, 22.022], [7.128, 4.23, 19.872], [10.6, 4.41, 22.021], [7.089, 9.059, 19.736], [8.929, 4.092, 18.022], [9.26, 9.609, 17.869], [9.015, 8.32, 19.429], [1.852, 5.524, 21.73], [10.567, 5.521, 18.296], [3.595, 8.288, 23.492], [8.848, 2.999, 21.538], [3.815, 5.465, 18.218], [9.133, 6.947, 13.912], [9.966, -0.289, 12.307], [9.104, 1.782, 16.686], [1.797, 9.679, 17.884], [4.17, 1.258, 13.224], [10.529, 1.703, 19.217], [8.954, 0.545, 14.133], [7.034, 10.582, 17.152], [3.232, 7.562, 11.477], [0.516, 5.126, 12.992], [10.362, 5.057, 16.158], [9.141, 2.906, 14.052], [1.947, 5.16, 15.074], [6.453, 0.477, 12.052], [5.033, 3.362, 15.486], [9.953, 3.255, 11.488], [10.012, 8.078, 15.899], [6.62, 7.263, 14.149]]}, "run_times": ["melt and quench of 2 cells with the learned potential PET-MAD, 64 runs (162 atoms): 1,986 to 5,332 s each on 4 vCPUs (AMD EPYC, Intel Xeon).", "r²SCAN relaxation, 128 runs (162 atoms): 138 to 1,000 s each on 16 vCPUs (AMD EPYC, Intel Xeon).", "HSE06 single point, 4 runs (162 atoms): 457 to 751 s each on 16 vCPUs (AMD EPYC)."]}